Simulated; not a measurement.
{"material": "amorphous SiO₂/largely crystalline HfO₂ with an oxide layer of Y, at 3.6×10¹⁴ cations/cm²", "family": "thinner and thicker dipole layers between amorphous silica and largely crystalline hafnia", "design": {"dopant": "Y", "codopant": null, "share": 50, "cations": 4}, "added_cations_1e14_per_cm2": {"Y": 3.63}, "method": "Learned potentials made this structure. NEP89 quenched the two films, and PET-MAD relaxed them, and then, with every mass set to 25 u, melted the middle of the stack at 5000 K, held it at 3200 K for 4.5 ps, cooled it to 1400 K in 9 ps and then to 100 K, and relaxed it. r²SCAN at 500 eV (PAW, Γ point, dipole correction) then relaxed it for up to 12 steps, towards 0.12 eV/Å. Atoms tagged 0 stayed where the potentials put them, and those tagged 2 moved as one body. The undoped stacks' and crystalline oxides' values were calculated beforehand in the DFT code, with the same PAW files. A threshold shift is the vacuum step of a blank, which is the same stack with a layer of HfO₂, less this stack's. The blank's layer has as many cations as this one. What HSE06 adds to the blank is taken from a blank with eight. No cell was tested for whether bonds still join the silica to the hafnia.", "check_against_measurements": "At this dose the method failed its check. With La, Al and Y, mean shifts from the blank were 0.165 V off, where predicting no shift gives 0.166, though the three came out in the measured order. From the stack with no layer, which wasn't the check's zero, they were 0.05 V off. The measured values were interpolated or scaled from other doses, and the other elements and quantities are unchecked at this one. Measured with Y alone, in other stacks: −0.14 V for 0.1 nm of its oxide, and −0.22 V for 0.7 nm (Zheng et al., IEEE Transactions on Electron Devices, 2022).", "limits": "There is no silicon channel, gate metal or fixed charge, and the layer was put at the interface by hand. The potentials have no explicit long-range electrostatics. PET-MAD's energies favour large dipoles more than r²SCAN's do, so it probably exaggerates differences between layers. The slab's free faces can set its gap. The melt's height is fixed by an assumed volume for each oxide, which the added thickness mostly repeats.", "note": "This is one small glass. Its step scatters from glass to glass by 0.6 to 1.2 V, depending on the layer, so only the mean of many is a prediction. A state's shares are as the DFT code divides it among the atoms, and another division would give other shares.", "zero_of_the_shifts": "The blank only adds HfO₂ to HfO₂, which should shift nothing, yet its vacuum step lies 0.21 ± 0.05 V from that of the stack with no layer, for an unknown cause. So the zero of these shifts is unsure by about that much, and those from the blank were mostly more negative than the measured ones. This layer's mean shift is negative from the blank and positive from the stack with no layer, so the calculation doesn't show which way it moves a threshold.", "threshold_shift_of_all_cells_V": {"mean": -0.165, "standard_error": 0.071, "cells": 128, "mean_from_the_stack_with_no_layer": 0.048}, "r2SCAN": {"vacuum_step_hafnia_less_silica_eV": -0.925, "slab_gap_eV": 4.162, "highest_filled_state_shares": {"O": 0.96, "Si": 0.0, "Hf": 0.04, "Y": 0.0}, "lowest_empty_state_shares": {"O": 0.45, "Si": 0.02, "Hf": 0.52, "Y": 0.02}, "threshold_shift_V": -0.497, "largest_force_left_eV_per_angstrom": 0.105, "dopants": {"Y": {"effective_coordination_number": 5.88, "oxygen_bond_angstrom": 2.296, "share_of_its_oxygens_on_Si": 0.41, "share_of_its_oxygens_on_Hf": 0.82}}, "Si_O_Si_bridges": 42, "oxygens_on_one_Si": 12, "O_O_bonds": 0}, "HSE06_on_that_structure": {"vacuum_step_hafnia_less_silica_eV": -1.005, "slab_gap_eV": 5.217}, "structure_from_the_learned_potentials": {"cell_angstrom": [10.5, 10.5, 28.0], "elements": "O Si Si Si O O O Si O O O O O O O Si O O Si Si O O Si O O Si O O Si O Si O Si O Si O O O Si O O O O O Si Si O O O Si O O O O Si O O Si O O O O O Si O Si O Si Si Si O O O O Hf O O O Hf Hf O Hf O Hf Hf O O Hf O O O O Hf O O O O Hf Hf O O O Hf O O Hf O O O O Hf O Hf Hf O O Hf Hf Hf O O O O O O O O O Hf O O Hf Hf Hf Hf O O O O Hf O O O O Y O O O O Y O Y Y O", "tags": "0001010110010101001110110111000101111000000100001001010101111010110001011212121111122222121211121222222211212221121212112122121111212212112221111111111111", "positions_angstrom": [[7.743, 0.365, 5.674], [9.655, 6.299, 8.293], [7.18, 1.645, 6.549], [8.411, 6.799, 11.12], [1.966, 5.513, 5.876], [3.051, 3.895, 9.895], [10.245, 7.582, 7.508], [2.403, 9.459, 10.481], [1.559, 0.236, 11.027], [6.762, 8.245, 5.48], [7.498, 1.3, 8.127], [9.74, 10.258, 10.05], [8.402, 5.485, 7.642], [8.617, 10.241, 12.51], [0.429, 5.288, 8.214], [10.423, 2.914, 12.305], [3.124, 0.401, 6.9], [3.268, 7.054, 7.638], [0.572, 1.97, 14.868], [3.763, 5.065, 10.777], [6.809, 4.484, 13.892], [9.973, 4.476, 5.922], [6.439, 4.609, 12.21], [7.137, 5.981, 11.645], [5.882, 6.712, 7.467], [2.272, 6.992, 12.276], [7.963, 8.285, 10.758], [7.218, 0.022, 10.274], [1.796, 0.036, 7.77], [5.55, 1.588, 6.35], [4.544, 6.226, 8.225], [1.803, 8.152, 11.231], [3.195, 3.532, 8.317], [9.24, 6.366, 9.824], [10.324, 5.805, 13.095], [0.134, 4.501, 12.192], [1.531, 0.486, 18.997], [1.057, 1.199, 8.665], [6.973, 10.341, 8.676], [4.412, 6.795, 5.34], [4.245, 4.676, 7.843], [9.366, 8.758, 5.488], [4.045, 2.17, 8.426], [4.831, 4.726, 11.952], [7.913, 9.271, 6.069], [8.308, 4.665, 6.245], [7.144, 5.593, 5.441], [2.264, 9.379, 8.816], [2.427, 5.661, 11.419], [2.872, 6.86, 6.061], [5.365, 10.351, 8.318], [4.527, 6.208, 9.841], [7.734, 9.245, 7.717], [7.023, 3.386, 11.412], [6.051, 6.814, 5.855], [10.427, 2.261, 10.832], [7.751, 3.126, 6.219], [8.519, 9.754, 10.996], [7.587, 3.189, 16.748], [3.87, 9.787, 11.081], [9.037, 7.565, 18.663], [1.903, 3.441, 7.305], [9.481, 6.934, 12.309], [0.908, 4.65, 6.782], [5.872, 9.852, 12.696], [4.422, 0.128, 12.382], [0.64, 10.018, 6.799], [0.274, 8.526, 6.308], [4.538, 0.976, 7.468], [0.409, 0.904, 10.125], [1.712, 7.989, 5.67], [9.017, 2.593, 13.022], [1.372, 7.674, 19.012], [2.137, 5.886, 20.839], [10.478, 4.246, 17.432], [10.11, 2.39, 20.632], [6.997, 9.182, 16.843], [2.138, 9.386, 20.842], [8.149, 3.133, 14.764], [2.529, 5.839, 18.583], [4.401, 8.116, 15.608], [7.873, 5.98, 18.544], [10.26, 3.27, 15.492], [3.603, 9.385, 22.239], [6.268, 0.642, 21.137], [7.383, 2.393, 20.84], [4.855, 5.891, 20.655], [6.268, 7.64, 21.137], [3.962, 4.922, 17.638], [4.898, 0.639, 22.612], [1.741, 9.417, 16.934], [7.714, 4.142, 22.656], [7.955, 9.317, 18.609], [7.257, 1.411, 14.496], [6.497, 4.04, 18.932], [7.38, 9.391, 20.842], [6.892, 7.814, 14.221], [3.603, 2.384, 22.239], [8.86, 2.39, 22.22], [10.152, 7.64, 22.586], [7.712, 0.643, 22.655], [10.109, 5.889, 20.632], [3.602, 5.885, 22.237], [4.855, 9.39, 20.656], [9.535, 9.815, 17.492], [8.115, 2.541, 18.695], [2.455, 7.634, 22.655], [1.3, 4.22, 18.975], [2.455, 4.135, 22.655], [4.899, 7.636, 22.612], [1.023, 0.635, 21.12], [3.721, 7.294, 12.87], [0.51, 0.568, 17.288], [1.023, 4.135, 21.117], [3.728, 10.169, 13.825], [2.455, 0.635, 22.66], [8.008, 6.501, 15.201], [8.86, 5.889, 22.219], [5.556, 4.0, 17.118], [9.044, 4.354, 18.906], [10.154, 4.137, 22.588], [4.354, 9.93, 17.677], [10.151, 0.64, 22.588], [4.899, 4.139, 22.613], [6.556, 7.676, 19.013], [4.856, 2.392, 20.656], [7.291, 0.712, 18.996], [9.284, 7.982, 15.32], [5.308, 8.098, 17.315], [1.282, 5.816, 17.005], [2.138, 2.384, 20.841], [2.728, 9.279, 18.719], [1.023, 7.636, 21.117], [8.859, 9.389, 22.22], [5.012, 8.354, 13.794], [7.382, 5.89, 20.84], [9.309, 5.303, 14.259], [6.572, 6.06, 16.798], [7.713, 7.64, 22.654], [6.268, 4.141, 21.138], [10.108, 9.39, 20.632], [4.818, 2.396, 16.378], [9.922, 2.195, 17.848], [1.801, 1.646, 15.912], [0.106, 7.714, 17.077], [10.104, 0.69, 15.185], [4.781, 1.645, 12.213], [1.19, 6.616, 13.452], [9.137, 5.758, 16.867], [6.963, 1.451, 12.209], [3.801, 7.515, 18.508], [3.799, 0.62, 15.882], [8.273, 9.876, 14.736], [1.024, 2.25, 13.343]]}, "structure_after_r2SCAN": {"cell_angstrom": [10.5, 10.5, 28.0], "elements": "O Si Si Si O O O Si O O O O O O O Si O O Si Si O O Si O O Si O O Si O Si O Si O Si O O O Si O O O O O Si Si O O O Si O O O O Si O O Si O O O O O Si O Si O Si Si Si O O O O Hf O O O Hf Hf O Hf O Hf Hf O O Hf O O O O Hf O O O O Hf Hf O O O Hf O O Hf O O O O Hf O Hf Hf O O Hf Hf Hf O O O O O O O O O Hf O O Hf Hf Hf Hf O O O O Hf O O O O Y O O O O Y O Y Y O", "tags": "0001010110010101001110110111000101111000000100001001010101111010110001011212121111122222121211121222222211212221121212112122121111212212112221111111111111", "positions_angstrom": [[7.743, 0.365, 5.674], [9.655, 6.299, 8.293], [7.18, 1.645, 6.549], [8.376, 6.904, 11.078], [1.966, 5.513, 5.876], [3.033, 3.934, 9.891], [10.245, 7.582, 7.508], [2.401, 9.48, 10.471], [1.591, 0.282, 11.024], [6.762, 8.245, 5.48], [7.498, 1.3, 8.127], [9.755, 10.329, 10.081], [8.402, 5.485, 7.642], [8.577, 10.332, 12.507], [0.429, 5.288, 8.214], [10.407, 3.053, 12.245], [3.124, 0.401, 6.9], [3.268, 7.054, 7.638], [0.545, 2.176, 14.807], [3.745, 5.103, 10.778], [6.742, 4.692, 13.898], [9.973, 4.476, 5.922], [6.411, 4.778, 12.221], [7.069, 6.168, 11.649], [5.882, 6.712, 7.467], [2.248, 7.047, 12.323], [7.96, 8.384, 10.67], [7.229, 0.105, 10.258], [1.796, 0.036, 7.77], [5.55, 1.588, 6.35], [4.544, 6.226, 8.225], [1.805, 8.199, 11.257], [3.195, 3.532, 8.317], [9.209, 6.39, 9.815], [10.246, 5.919, 13.044], [0.047, 4.648, 12.092], [1.42, 0.686, 18.938], [1.057, 1.199, 8.665], [6.973, 10.341, 8.676], [4.412, 6.795, 5.34], [4.245, 4.676, 7.843], [9.366, 8.758, 5.488], [4.045, 2.17, 8.426], [4.805, 4.809, 11.97], [7.913, 9.271, 6.069], [8.308, 4.665, 6.245], [7.144, 5.593, 5.441], [2.264, 9.379, 8.816], [2.442, 5.727, 11.454], [2.872, 6.86, 6.061], [5.365, 10.351, 8.318], [4.516, 6.234, 9.837], [7.734, 9.245, 7.717], [7.074, 3.591, 11.435], [6.051, 6.814, 5.855], [10.46, 2.342, 10.799], [7.751, 3.126, 6.219], [8.512, 9.839, 11.001], [7.504, 3.395, 16.66], [3.896, 9.803, 10.992], [8.933, 7.749, 18.564], [1.903, 3.441, 7.305], [9.445, 7.08, 12.263], [0.908, 4.65, 6.782], [5.833, 10.1, 12.591], [4.383, 0.358, 12.176], [0.64, 10.018, 6.799], [0.274, 8.526, 6.308], [4.538, 0.976, 7.468], [0.433, 0.957, 10.139], [1.712, 7.989, 5.67], [9.022, 2.709, 12.984], [1.277, 7.885, 18.936], [1.977, 6.104, 20.752], [10.357, 4.456, 17.362], [9.95, 2.608, 20.546], [6.982, 9.43, 16.793], [1.978, 9.604, 20.755], [8.11, 3.307, 14.705], [2.424, 6.03, 18.499], [4.417, 8.909, 15.507], [7.729, 6.19, 18.446], [10.222, 3.471, 15.425], [3.444, 9.603, 22.153], [6.108, 0.86, 21.051], [7.223, 2.611, 20.754], [4.695, 6.109, 20.569], [6.108, 7.858, 21.051], [3.817, 5.027, 17.57], [4.738, 0.857, 22.526], [1.714, 9.66, 16.859], [7.554, 4.36, 22.57], [7.916, 9.536, 18.568], [7.193, 1.605, 14.399], [6.362, 4.243, 18.825], [7.22, 9.61, 20.756], [6.737, 8.002, 14.2], [3.443, 2.602, 22.153], [8.7, 2.608, 22.134], [9.993, 7.858, 22.5], [7.552, 0.861, 22.568], [9.949, 6.107, 20.546], [3.442, 6.103, 22.151], [4.695, 9.608, 20.57], [9.49, 10.015, 17.409], [8.002, 2.757, 18.629], [2.295, 7.852, 22.569], [1.163, 4.432, 18.898], [2.296, 4.353, 22.569], [4.739, 7.854, 22.526], [0.864, 0.853, 21.034], [3.624, 7.393, 13.05], [0.449, 0.803, 17.225], [0.864, 4.353, 21.031], [3.631, 10.51, 13.595], [2.295, 0.853, 22.574], [7.89, 6.67, 15.116], [8.7, 6.107, 22.133], [5.42, 4.148, 16.999], [8.911, 4.576, 18.824], [9.994, 4.355, 22.502], [4.318, 10.164, 17.761], [9.991, 0.858, 22.501], [4.739, 4.357, 22.527], [6.44, 7.933, 18.928], [4.696, 2.61, 20.57], [7.222, 0.92, 18.929], [9.185, 8.14, 15.228], [5.25, 8.396, 17.227], [1.172, 6.024, 16.93], [1.978, 2.602, 20.755], [2.646, 9.483, 18.672], [0.863, 7.854, 21.031], [8.699, 9.608, 22.134], [4.944, 8.655, 13.667], [7.222, 6.108, 20.754], [9.203, 5.436, 14.182], [6.419, 6.318, 16.709], [7.554, 7.858, 22.568], [6.108, 4.359, 21.052], [9.949, 9.608, 20.546], [4.746, 2.491, 16.343], [9.813, 2.4, 17.781], [1.756, 1.844, 15.859], [0.014, 7.927, 16.992], [10.052, 0.91, 15.116], [4.801, 1.822, 11.809], [1.122, 6.676, 13.453], [8.997, 5.951, 16.774], [6.973, 1.607, 12.114], [3.677, 7.694, 18.256], [3.718, 0.675, 15.809], [8.228, 10.083, 14.765], [1.035, 2.462, 13.292]]}, "run_times": ["melt and quench of 2 cells with the learned potential PET-MAD, 64 runs (154 atoms): 2,004 to 4,438 s each on 4 vCPUs (AMD EPYC, Intel Xeon).", "r²SCAN relaxation, 128 runs (154 atoms): 98 to 738 s each on 16 vCPUs (AMD EPYC, Intel Xeon).", "HSE06 single point, 4 runs (154 atoms): 364 to 607 s each on 16 vCPUs (AMD EPYC)."]}